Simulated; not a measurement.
{"film": "amorphous ZrO₂", "guest": "Li", "method": "Plane-wave PAW DFT in our DFT code, at Γ, in fixed periodic cells with one added atom of the guest. Many starts were proposed by a learned potential, and r²SCAN found every structure here, with a cutoff of 330 eV, coarse grids and a held total spin. Energies are single points at those structures, with a free spin and the program's search for lower electronic states, in r²SCAN, r²SCAN+rVV10 and PBEsol at 570 eV, and in HSE06 and DD-PBE0 at 510 eV. (The cutoffs are smooth, and the program's warnings quote their upper ends, 10% higher.) Another method may prefer another site, spin or path than r²SCAN's. DD-PBE0 is PBE0 with 1/ε∞ of exact exchange, here 0.22. A full shell with a wide gap was tested for a magnetic state only in r²SCAN. There is no spin–orbit coupling, and no thermal or zero-point term. A cell's highest filled and lowest empty Kohn–Sham levels are given where they lie at the guest, shifted for its images, which can put them outside the gap.", "cells": "The film is modelled by 6 periodic cells, with no surface, which were chosen from 12 for a low energy and a wide gap. First the learned potential PET-MAD-S 1.6 quenched them from the melt at a median rate of about 70 K/ps, with springs to keep hot anions from pairing. r²SCAN, in an earlier build of our DFT code, then aged each by keeping whichever of over 100 local disturbances lowered it, and r²SCAN+rVV10 relaxed it to zero stress. This record uses 3 of them.", "check_against_measurements": "We found no measured energy of solution or charge level to check these against. Ten ions' bonds in silica, two silicate glasses and As₂Se₃ were a mean of 3.7% from those in X-ray absorption, and mostly too long, which missed our mark of 3%. The measured ions have compensating charges nearby, which these lack, and six are in a glass of another composition.", "known_errors": "Cells scatter by a median 0.14 eV, and in 10 trials another seed's first search moved the stablest energy by a mean of 0.15 eV (each about 6% of a typical one), and at worst by 0.65 eV. In cells four times as large, 9 energies at charge +1 moved by a mean of 0.02 eV (about 1%), 16 at +2 by 0.10 eV (2%), and 10 at higher charges by 0.25 eV (5%), and at worst by 0.53 eV. About a tenth of charged sites have a potential that is centred away from the guest, and can be further off. VASP's r²SCAN, at the same structures, differed from 21 energies of solution by a mean of 0.04 eV (1.5%). A search twice as hard found a site over 0.1 eV lower for 16 of 81 charges, and ended that much higher for 3. Real films have rarer and deeper sites, and other defects, than a few small cells do, and their density may differ.", "film_alone": {"atoms_in_a_cell": {"O": 72, "Zr": 36}, "density_g_per_cm3": 5.51, "r²SCAN_permittivity_at_Γ_as_a_median_of_three_cells": {"static": 21.48, "optical": 4.61}, "gap_at_Γ_eV": {"r²SCAN": 4.1, "r²SCAN+rVV10": 4.09, "PBEsol": 3.59, "HSE06": 5.17, "DD-PBE0": 5.66}}, "definitions": "An energy of solution is that of moving one atom from its own crystal (bcc Li, relaxed in each semilocal method on a dense mesh), or from the vacuum, to the lowest site found in a cell. Any electrons go to or from the middle of that method's gap. A real contact sets another Fermi level, and each eV higher adds the charge × 1 eV, so a negative energy needn't mean that the metal dissolves. A charge is the whole cell's, and needn't be the guest's oxidation state. Its images are corrected by Kumagai and Oba's scheme. Charges from 0 to +1 were tried. A learned potential relaxed over 100 starts in a cell, in its voids and its bonds, and at each charge r²SCAN relaxed the lowest few and some others. The guest replaces no atom, so a slow reaction with the film could end lower. A charge has values only if r²SCAN leaves no loose electron, hole or spin in the film in at least half of the cells, though the film's own bonds may take up or give a pair of electrons. A level under 0 or over the gap lies in a band. Two of the film's atoms count as bonded up to 0.33 Å over their covalent radii's sum, unless both are Si, Ge, B or P and they share two or more N, O or C neighbours. A bond is listed as broken or made only if their distance also changes by over 0.5 Å, and a metal's contacts with metals, Si or Ge aren't listed.", "stablest_charge_at_mid-gap": {"r²SCAN": "+1", "r²SCAN+rVV10": "+1", "PBEsol": "+1", "HSE06": "+1", "DD-PBE0": "+1"}, "its_mean_energy_of_solution_eV": {"from_its_crystal": {"r²SCAN": -2.84, "r²SCAN+rVV10": -2.91, "PBEsol": -2.71}, "from_the_free_atom": {"r²SCAN": -4.41, "r²SCAN+rVV10": -4.53, "PBEsol": -4.39, "HSE06": -4.52, "DD-PBE0": -4.48}}, "references'_moments_μB": {"the_free_atom": 1.0}, "methods_agree_on": {"the_sign_from_its_crystal": true, "the_sign_from_the_free_atom": true}, "by_charge": {"+1": {"mean_from_its_crystal_eV": {"r²SCAN": -2.84, "r²SCAN+rVV10": -2.91, "PBEsol": -2.71}, "mean_from_the_free_atom_eV": {"r²SCAN": -4.41, "r²SCAN+rVV10": -4.53, "PBEsol": -4.39, "HSE06": -4.52, "DD-PBE0": -4.48}, "r²SCAN_lowest_sites": {"cell 1": {"from_its_crystal_eV": -2.85, "charge_correction_in_that_eV": 0.08, "film's_bonds_changed": "none", "neighbours_Å": "O 1.97, O 1.97, O 2.11, O 2.13, O 2.42", "guest's_Bader_charge_e": 0.9, "cell's_moment_μB": 0, "atoms_within_3.6_Å_of_the_guest_xyz": "O -0.49 1.69 -0.87; O -1.23 -1.53 -0.16; O -1.26 0.66 1.56; O 1.56 -1.22 0.77; O 0.06 -0.28 -2.40; O 2.34 1.19 1.20; Zr -2.14 -1.24 1.77; Zr -1.90 0.52 -2.37; Zr 0.31 -3.09 0.16; Zr -1.71 2.54 0.58; Zr 3.17 -0.27 -0.11; O 2.55 1.47 -1.39; O -2.99 1.29 -0.70; Zr 1.07 3.04 -1.27; O 0.99 -2.80 -1.80; Zr 2.20 -0.29 2.74"}, "cell 2": {"from_its_crystal_eV": -3.02, "charge_correction_in_that_eV": 0.08, "film's_bonds_changed": "none", "neighbours_Å": "O 2.05, O 2.06, O 2.14, O 2.38", "guest's_Bader_charge_e": 0.92, "cell's_moment_μB": 0, "atoms_within_3.6_Å_of_the_guest_xyz": "O 0.52 -0.67 1.87; O -0.88 1.78 0.55; O -1.47 -1.22 -0.97; O 2.33 -0.42 -0.26; O 1.20 1.98 -1.45; O 0.72 -0.58 -2.61; Zr 2.49 -0.34 1.80; Zr -1.37 -0.79 -2.91; Zr -0.15 3.27 -0.66; O 2.52 1.83 1.24; Zr -2.41 1.50 1.80; O -3.30 -0.22 0.97; Zr -0.04 -2.55 2.36; Zr 2.44 -1.60 -1.96; O 0.98 -3.03 -1.57; Zr -2.73 -2.30 0.27"}, "cell 3": {"from_its_crystal_eV": -2.64, "charge_correction_in_that_eV": 0.07, "film's_bonds_changed": "none", "neighbours_Å": "O 1.99, O 2.03, O 2.04, O 2.11, O 2.17", "guest's_Bader_charge_e": 0.9, "cell's_moment_μB": 0, "atoms_within_3.6_Å_of_the_guest_xyz": "O -1.34 0.97 -1.10; O -1.51 -0.80 1.09; O 1.28 0.65 -1.45; O -0.38 1.60 1.32; O 1.44 -1.63 -0.08; Zr -2.75 0.72 0.27; Zr -0.33 0.39 -2.88; Zr 1.76 -1.35 1.93; O 2.48 0.60 1.50; Zr -0.69 3.14 -0.35; O 0.40 -0.36 3.33; Zr 1.42 2.25 2.13; O 1.34 3.16 0.08; Zr 2.80 -0.63 -1.94; O -0.90 -1.59 -2.94; O 0.06 2.64 -2.42"}}}}, "charges_with_no_value": {"0": "In r²SCAN an electron lies in the film, away from the guest, in most or all of the cells."}, "run_times": ["the guest's starting places, by geometry alone, 3 runs: 7 to 9 s each on 4 vCPUs (AMD EPYC).", "relaxations with a learned potential, and not DFT, 12 runs (109 atoms): 4 to 23 s each on one shared H100.", "relaxations at each charge, in r²SCAN at the searches' cutoff, in our DFT code, 3 runs (109 atoms): 411 to 824 s each on 8 vCPUs (AMD EPYC, Intel Xeon).", "single points in r²SCAN, then r²SCAN+rVV10, then PBEsol, with the search for lower states, in our DFT code, 6 runs (108 to 109 atoms): 92 to 206 s each on 8 vCPUs (AMD EPYC).", "single points in HSE06, then DD-PBE0, with the search for lower states, in our DFT code, 6 runs (108 to 109 atoms): 14 to 34 s each on one H200.", "relaxations of the film with the guest taken out, in r²SCAN at the searches' cutoff, in our DFT code, 3 runs (108 atoms): 51 to 110 s each on 4 vCPUs (AMD EPYC, Intel Xeon).", "the free atom in r²SCAN, in our DFT code (1 atoms): 29 s on 8 vCPUs (AMD EPYC).", "the free atom in r²SCAN+rVV10, in our DFT code (1 atoms): 35 s on 8 vCPUs (AMD EPYC).", "the free atom in PBEsol, in our DFT code (1 atoms): 17 s on 8 vCPUs (AMD EPYC).", "the free atom in HSE06, in our DFT code (1 atoms): 22 s on 8 vCPUs (AMD EPYC).", "the free atom in DD-PBE0, in our DFT code (1 atoms): 24 s on 8 vCPUs (AMD EPYC).", "the guest's own crystal, relaxed in r²SCAN, in our DFT code (1 atoms): 8 s on 8 vCPUs (AMD EPYC).", "the guest's own crystal, relaxed in r²SCAN+rVV10, in our DFT code (1 atoms): 10 s on 8 vCPUs (AMD EPYC).", "the guest's own crystal, relaxed in PBEsol, in our DFT code (1 atoms): 7 s on 8 vCPUs (AMD EPYC)."]}